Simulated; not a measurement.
{"formula": "Ti8Ta2Rh", "space_group": "C2/m", "property": "magnetic ground state among collinear orders", "method": {"name": "r²SCAN", "program": "dft", "known_error": "On metals with no moment on V to Ni or in an f shell in our tests, it told rightly whether a magnet has a net moment or is an antiferromagnet in 4 of 7, gave moments to 7 of 18 that have no magnetic order, and made weak magnets' moments several times too large. Its competing phases and elements may have used any of our builds. Put on one zero, their energies agreed within 0.13 meV per atom in nine of ten, but about one magnetic run in fifty ended in another state."}, "notes": ["The moments are spins alone, and a site's is that within a sphere whose radius is about 0.4 of its atom's shortest bond.", "A label such as Ti1 counts that element's sites, in the structure's order.", "The values with spin–orbit coupling rest on a further run, with no atom moved and the spins started along c. All the others leave it out."], "caution": "Some of these results are doubtful; see the notes after them.", "structure": {"cell": {"a": 15.28, "b": 4.512, "c": 5.385, "beta": 90.69}, "sites": [["Ti", "4i", 0.0828, 0, 0.5849], ["Ti", "4i", 0.1672, 0, 0.0995], ["Ti", "4i", 0.3515, 0, 0.1918], ["Ti", "4i", 0.4559, 0, 0.7245], ["Ta", "4i", 0.2678, 0, 0.6484], ["Rh", "2a", 0, 0, 0]], "relaxed_in": "r²SCAN", "starting_structure": "a calculated one from the Alexandria database"}, "values": {"magnetic_order": "antiferromagnetic", "kind_of_order_is_decided_in_this_method": false, "net_moment_μB_per_formula_unit": 0.0, "site_moments_μB": {"Ti1": [0.25, -0.25], "Ti2": [0.3, -0.3], "Ti3": [0.26, -0.26], "Ti4": [0.35, -0.35], "Ta": [0.14, -0.14]}, "with_spin_orbit": {"sizes_of_spin_moments_μB": {"Ti": 0.28}}, "without_it_on_the_same_k_points": {"sizes_of_spin_moments_μB": {"Ti": 0.28}}, "list_of_orders": [{"order": "the ground state's order (spins opposed in all of the Ti1–Ti1 pairs at 2.68 Å and all of the Ti2–Ti3 pairs at 2.84 Å)", "energy_meV_per_magnetic_atom": -1.0}, {"order": "spins opposed in all of the Ti1–Ti1 pairs at 2.68 Å (0.2 μB on only 3/4 of the Ti)", "energy_meV_per_magnetic_atom": -0.6}, {"order": "no moments", "energy_meV_per_magnetic_atom": 0}]}, "ground_state": {"method": "r²SCAN", "program": "dft", "energy_above_hull_meV_per_atom": 42}, "notes_on_the_results": {"notes": ["By their coarse meshes of k-points, the list's energies can be several meV off.", "The magnetic order is undecided, since the lowest states are too close to rank with confidence. The values are for one of them. Spins are opposed in all of the Ti1–Ti1 pairs at 2.68 Å and in all of the Ti1–Ti3 pairs at 2.74 Å. The spins form alternating (100) layers, 1.4 to 2.8 Å apart. DFT often gives a metal weak moments that the real one lacks, so this one's may not be real.", "This is the lowest state found from 14 collinear starts. The list's distances and energies, per Ti, are from rougher runs with fewer k-points, on the structure relaxed from parallel spins. With the two compared states relaxed and with the full k-points, this state lies 1.3 meV per Ti below the state without moments."]}}